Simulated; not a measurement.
{"formula": "MgTa3S6", "space_group": "P6_322", "property": "relaxed structure and formation energy", "method": {"name": "r²SCAN", "program": "dft", "known_error": "On compounds other than oxides and halides in our tests, it missed measured formation enthalpies by 0.06 eV per atom and volumes by 1.6% on average. Its competing phases and elements may have used any of our builds. Put on one zero, their energies agreed within 0.13 meV per atom in nine of ten, but about one magnetic run in fifty ended in another state."}, "notes": ["A learned potential took the relaxation's first steps, and DFT finished it. No distortion of lower symmetry was looked for, except any that an order of spins or orbitals brings, so the crystal may be unstable against one.", "The values with spin–orbit coupling rest on a further run, with no atom moved. All the others leave it out.", "The hull is built from a list of measured and predicted phases of these elements, in the same method. Most of those were relaxed by a learned potential and then loosely by DFT, which in a few left the potential's cell as it was.", "In our tests the cohesive energies of 22 transition metals missed by 0.4 eV per atom on average, and a compound carries its elements' errors in proportion.", "The states at the Fermi level are averaged over about 0.1 eV.", "A label such as Ta1 counts that element's sites, in the structure's order.", "The formation energy is relative to hcp Mg, bcc Ta and orthorhombic S₈.", "Our list of phases has no other structure of this formula, so none was compared."], "caution": "Some of these results are doubtful; see the notes after them.", "structure": {"cell": {"a": 5.788, "c": 12.924}, "sites": [["Mg", "2c", "1/3", "2/3", 0.25], ["Ta", "2a", 0, 0, 0], ["Ta", "4f", "1/3", "2/3", 0.5018], ["S", "12i", -0.0006, 0.3317, 0.1204]], "relaxed_in": "r²SCAN", "before_relaxation": {"source": "a guess, made by putting other elements into another crystal's structure, and relaxing or resizing it with learned potentials", "space_group": "P6_322", "cell": {"a": 5.81, "c": 12.974}, "sites": [["Mg", "2c", "1/3", "2/3", 0.25], ["Ta", "2a", 0, 0, 0], ["Ta", "4f", "1/3", "2/3", 0.5034], ["S", "12i", 0.0028, 0.3342, 0.1199]]}}, "values": {"formation_energy_eV_per_atom": -1.378, "energy_above_hull_meV_per_atom": 0, "cohesive_energy_eV_per_atom": 5.71, "band_gap_eV": 0.0, "states_at_fermi_level_per_eV_per_atom": 0.3, "unenhanced_sommerfeld_coefficient_mJ_per_K2_per_mol_of_atoms": 0.71, "density_g_per_cm3": 6.73, "volume_Å3_per_atom": 18.75, "magnetic_order": "none", "list_of_orders": [{"order": "parallel spins", "energy_meV_per_magnetic_atom": -1.6}, {"order": "no moments", "energy_meV_per_magnetic_atom": 0}], "formation_energy_with_spin_orbit_eV_per_atom": -1.374, "band_gap_with_spin_orbit_eV": 0.0, "states_at_fermi_level_with_spin_orbit_per_eV_per_atom": 0.3, "dimensions_of_bonding": 3, "is_polar": false, "nearest_neighbours_Å": {"Ta–S": 2.46, "Mg–S": 2.56}, "neighbours": {"Mg": "6 S at 2.56 Å [MgS₆ octahedron, angles 82 to 98°]", "Ta1": "6 S at 2.47 Å and 6 Ta at 3.34 Å [TaS₆ trigonal prism]", "Ta2": "6 S (3 at 2.46 and 3 at 2.50 Å), 1 Mg at 3.25 Å and 6 Ta at 3.34 Å [TaS₆ trigonal prism]", "S": "3 Ta (1 at 2.46, 1 at 2.47 and 1 at 2.50 Å) and 1 Mg at 2.56 Å"}, "lowest_mixture_of_other_formulas": [{"formula": "MgTa4S8", "space_group": "P6_3/mmc", "share_of_atoms": 0.65, "formation_energy_eV_per_atom": -1.342, "structure_is_by_analogy": true}, {"formula": "MgTa2S4", "space_group": "Pnnm", "share_of_atoms": 0.35, "formation_energy_eV_per_atom": -1.38, "structure_is_from": "our own calculations"}], "energy_above_that_mixture_meV_per_atom": -23}, "notes_on_the_results": {"notes": ["Through its 6 S, Mg shares faces with 2 Ta, and corners with 12 Ta. Through its 6 S, Ta1 shares edges with 6 Ta, and corners with 6 Mg. Through its 6 S, Ta2 shares a face with 1 Mg, edges with 6 Ta, and corners with 3 Mg.", "The relaxed crystal is itself among the listed phases, one built by analogy with a form of MnTa₃S₆.", "This is the lowest state found from eight collinear starts. The list's distances and energies, per Ta, are from rougher runs with fewer k-points, on the structure relaxed from parallel spins. With the two compared states relaxed and with the full k-points, the lowest of them loses its moments."]}, "run_times": {"relaxation_and_ground_state": ["The learned potential PET-MAD, first guess at the structure, which DFT may not use (20 atoms): 10 s on 4 vCPUs (AMD EPYC).", "r²SCAN single point, 6 runs (20 atoms): from 14 s (108 k-points, light settings) to 28 s (108 k-points, spin-polarised, light settings) on 4 vCPUs (AMD EPYC), summing to 2.3 min.", "r²SCAN single point, 9 runs (20 atoms): from 11 s (108 k-points, spin-polarised, light settings) to 29 s (324 k-points, spin-polarised) on 16 vCPUs, summing to 2.9 min.", "r²SCAN relaxation, 2 runs (20 atoms): 16 s (147 k-points, 6 steps) and 23 s (324 k-points, 4 steps) on 16 vCPUs (AMD EPYC).", "r²SCAN single point with band energies (20 atoms, 147 k-points, bands at 71 k-points): 17 s on 16 vCPUs (AMD EPYC).", "r²SCAN single point with density of states (20 atoms, 75 k-points, 600-point k-mesh for the density of states): 13 s on 16 vCPUs (AMD EPYC).", "r²SCAN+SOC single point with density of states (20 atoms, 75 k-points, 600-point k-mesh for the density of states): 47 s on 16 vCPUs (AMD EPYC).", "Together these used 86 vCPU-minutes."]}}